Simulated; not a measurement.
{"material": "TaB on AlGaN₂(0001)", "family": "contacts to nitride semiconductors", "design": {"semiconductor": "AlGaN2", "face": "(0001)", "contact": "TaB"}, "name": "TaB on AlGaN₂(0001)", "semiconductor": "AlGaN2", "semiconductor_face": "(0001)", "contact": "TaB", "contact_structure": "relaxed from COD 2310099", "contact_space_group": "Cmcm", "spin": "none, so any magnetic order is left out", "terminating_element": null, "segregated_element": null, "method": "Periodic cells of alternating semiconductor and contact, each with two interfaces and its own orientation of the contact, which takes the strain. The learned potential PET-MAD chose each cell's endings and arrangement. Our DFT code then relaxed all but the semiconductor's middle in r²SCAN (PAW, 480 eV). A barrier joins r²SCAN's Fermi level to the bulk's HSE06 band edges through the electrostatic potential in that middle, with spin–orbit coupling in the valence edge. It is the named face's, and the interface energy is the mean of that face's and the opposite one's. The interface energy is against the bulk semiconductor and the strained contact, whose strain energy is the learned potential's, at the chemical potentials given, which are in the middle of any range that is left free, and against the pure element for any added atoms. That with no reservoir has each cell at the potentials that favour it least, of those that the two crystals allow with the difference between the two mixed elements held as given. A relaxation has settled once its forces are under 0.12 eV/Å and the next step promises under 0.03 eV, or once they are under 0.35 eV/Å and two steps have gained under 0.03 eV.", "check_against_measurements": {"summary": "This method failed its comparison with measurements on such contacts. Against published electron barriers of 13 contacts on GaN and AlN, it was 1.16 eV off (root mean square), though studies of n-type and p-type layers differ by more than that among themselves. Within one study, the difference between two contacts was 1.00 eV off, which is worse than the 0.42 eV of predicting none. AlGaN₂, BN, most compounds and interface energies are unchecked. That comparison came before the search was made to favour stoichiometric faces, and a rerun of most of its cases was still worse than predicting none. The calculated gaps of GaN and AlN are 3.15 and 5.61 eV, against a measured 3.43 (Liu et al., MRS Proceedings) and 6.02 (Physical Review B 82, 075208, 2010). So these values are this method's, and aren't known to be a real contact's.", "properties": {}}, "notes": ["across this face the ordered alloy is a stack of pure planes, and each face is tried with only three of its four endings, so which parent compound's layer the contact meets, and a surplus of up to a plane, needn't be a preference", "on this polar face the barrier is rough, as the potential's slope in the semiconductor's middle is followed in a straight line to the face", "every interface is clean and at 0 K; the search lets the outer 3 to 4 Å of each crystal mix, which for a reactive metal can take up most or all of the contact, as that may be only 11 Å thick", "the search is short and can miss the lowest arrangement, and the barriers have no image lowering or band bending", "the k-mesh is shifted to leave out the zone's centre, so states at a band's very edge aren't sampled; a negative barrier means that the Fermi level lies in the band, and its size is rough", "VASP supplied the band edges' small steps from the k-mesh to the true extrema, and the spin–orbit shift", "the two mixed elements' chemical potentials differ as the energies of formation of AlN and GaN do, or as nearly as the contact allows", "in choosing the cells, any more or less N than a stoichiometric face has was priced at whichever end of the semiconductor's range of chemical potentials favours it least", "AlGaN₂ is an ordered crystal, which stands for the alloy with equal parts", "the search could add or remove outer atoms, so the element that meets the contact needn't be the one that usually ends this face"], "caution": "Some of these results are doubtful; see the notes after them.", "electron_barrier_eV": 2.0, "hole_barrier_eV": 2.18, "hse06_band_gap_eV": 4.18, "interface_energy_J_per_m2": 1.58, "interface_energy_with_no_reservoir_J_per_m2": 2.97, "values_are": "means over the cells", "cells_without_a_result": 0, "barrier_standard_error_eV": 0.19, "barrier_standard_error_is": "from the 0.27 eV by which such a contact's cells usually scatter", "chemical_potentials_against_the_elements_eV": {"Al": -2.6, "Ga": -0.65, "N": -0.65, "Ta": -0.88, "B": -0.88}, "cells": [{"contact_face": "(021)", "contact_strains_percent": [1.5, -4.0], "area_angstrom2": 68.5, "formula": "Al32B40Ga32N72Ta48", "electron_barrier_eV": 2.16, "hole_barrier_eV": 2.02, "interface_energy_J_per_m2": 1.55, "rough_electron_barrier_at_the_opposite_face_eV": 0.46, "k_mesh": [4, 4, 1], "largest_force_eV_per_angstrom": 0.04, "relaxation_settled": true, "thickest_mixed_layer_angstrom": 0.0, "contact_atoms": 88, "contact_atoms_over_3.6_angstrom_from_the_semiconductors": 58, "structure_from_the_learned_potential": {"lattice_angstrom": [[6.291, 0.0, 0.0], [0.0, 10.896, 0.0], [-1.576, -0.338, 36.502]], "species": ["Ta", "Ta", "Ta", "Ta", "Ta", "Ta", "Ta", "Ta", "B", "B", "B", "B", "B", "B", "B", "B", "Ta", "Ta", "Ta", "Ta", "Ta", "Ta", "Ta", "Ta", "N", "N", "N", "N", "N", "N", "N", "N", "Ga", "Ga", "Ga", "Ga", "Ga", "Ga", "Ga", "Ga", "N", "N", "N", "N", "N", "N", "N", "N", "Al", "Al", "Al", "Al", "Al", "Al", "Al", "Al", "N", "N", "N", "N", "N", "N", "N", "N", "Ga", "Ga", "Ga", "Ga", "Ga", "Ga", "Ga", "Ga", "N", "N", "N", "N", "N", "N", "N", "N", "Al", "Al", "Al", "Al", "Al", "Al", "Al", "Al", "N", "N", "N", "N", "N", "N", "N", "N", "Ga", "Ga", "Ga", "Ga", "Ga", "Ga", "Ga", "Ga", "N", "N", "N", "N", "N", "N", "N", "N", "Al", "Al", "Al", "Al", "Al", "Al", "Al", "Al", "N", "N", "N", "N", "N", "N", "N", "N", "Ga", "Ga", "Ga", "Ga", "Ga", "Ga", "Ga", "Ga", "N", "N", "N", "N", "Al", "Al", "N", "N", "N", "N", "Al", "Al", "Al", "Al", "Al", "Al", "N", "N", "N", "N", "N", "N", "N", "N", "Ta", "Ta", "Ta", "Ta", "Ta", "Ta", "Ta", "Ta", "B", "B", "B", "B", "B", "B", "B", "B", "Ta", "Ta", "Ta", "Ta", "Ta", "Ta", "Ta", "Ta", "B", "B", "B", "B", "B", "B", "B", "B", "Ta", "Ta", "Ta", "Ta", "Ta", "Ta", "Ta", "Ta", "B", "B", "B", "B", "B", "B", "B", "B", "Ta", "Ta", "Ta", "Ta", "Ta", "Ta", "Ta", "Ta", "B", "B", "B", "B", "B", "B", "B", "B"], "cartesian_positions_angstrom": [[6.293, 1.194, -15.228], [3.148, 1.194, -15.228], [4.72, 6.622, -15.218], [1.575, 6.622, -15.218], [6.294, 9.071, -15.022], [3.148, 9.071, -15.022], [4.72, 3.619, -14.949], [1.575, 3.619, -14.949], [1.576, 10.619, -14.181], [4.722, 10.619, -14.181], [3.148, 5.179, -14.107], [6.293, 5.179, -14.107], [1.577, 1.507, -13.528], [4.722, 1.507, -13.528], [3.149, 6.994, -13.536], [6.294, 6.994, -13.536], [4.723, 8.51, -12.65], [1.577, 8.51, -12.65], [6.296, 2.986, -12.514], [3.151, 2.986, -12.514], [6.296, 0.057, -12.449], [3.15, 0.057, -12.449], [4.723, 5.625, -12.418], [1.578, 5.625, -12.418], [4.716, 2.757, -10.656], [6.291, 5.409, -10.682], [3.146, 5.409, -10.682], [1.571, 2.757, -10.656], [4.72, 8.118, -10.566], [1.575, 8.118, -10.566], [6.291, 10.892, -10.402], [3.145, 10.892, -10.402], [6.293, 7.237, -9.885], [3.147, 7.237, -9.885], [6.29, 1.81, -9.842], [3.144, 1.81, -9.842], [4.718, 9.942, -9.824], [1.573, 9.942, -9.824], [4.719, 4.486, -9.818], [1.574, 4.486, -9.818], [3.146, 7.249, -7.94], [6.292, 7.249, -7.94], [6.291, 1.84, -7.916], [3.145, 1.84, -7.916], [4.719, 4.55, -7.914], [1.573, 4.55, -7.914], [4.718, 9.972, -7.894], [1.572, 9.972, -7.894], [3.145, 10.891, -7.313], [6.29, 10.891, -7.313], [4.718, 8.159, -7.314], [1.573, 8.16, -7.314], [6.291, 5.46, -7.301], [3.146, 5.46, -7.301], [4.718, 2.729, -7.293], [1.572, 2.729, -7.293], [-0.001, 0.005, -5.442], [3.144, 0.005, -5.442], [1.571, 2.728, -5.433], [-0.001, 5.448, -5.439], [4.717, 2.728, -5.433], [3.144, 5.448, -5.439], [1.572, 8.166, -5.442], [4.717, 8.166, -5.442], [4.717, 9.988, -4.752], [1.572, 9.988, -4.752], [-0.001, 1.815, -4.743], [4.717, 4.542, -4.742], [3.144, 1.815, -4.743], [1.572, 4.542, -4.742], [-0.001, 7.266, -4.745], [3.145, 7.266, -4.745], [4.718, 9.988, -2.798], [1.573, 9.988, -2.798], [0.0, 1.816, -2.798], [4.718, 4.54, -2.798], [3.145, 1.816, -2.798], [1.573, 4.54, -2.798], [0.0, 7.264, -2.798], [3.145, 7.264, -2.798], [0.0, 0.0, -2.226], [3.145, 0.0, -2.226], [1.573, 2.724, -2.226], [0.0, 5.448, -2.226], [4.718, 2.724, -2.226], [3.145, 5.448, -2.226], [1.573, 8.172, -2.226], [4.718, 8.172, -2.226], [0.0, 0.0, -0.334], [3.145, 0.0, -0.334], [1.573, 2.724, -0.334], [0.0, 5.448, -0.334], [4.718, 2.724, -0.334], [3.145, 5.448, -0.334], [1.573, 8.172, -0.334], [4.718, 8.172, -0.334], [4.718, 9.988, 0.334], [1.573, 9.988, 0.334], [0.0, 1.816, 0.334], [4.718, 4.54, 0.334], [3.145, 1.816, 0.334], [1.573, 4.54, 0.334], [0.0, 7.264, 0.334], [3.145, 7.264, 0.334], [4.718, 9.988, 2.3], [1.573, 9.988, 2.3], [0.0, 1.816, 2.3], [4.718, 4.54, 2.3], [3.145, 1.816, 2.3], [1.573, 4.54, 2.3], [0.0, 7.264, 2.3], [3.145, 7.264, 2.3], [0.0, 0.0, 2.872], [3.145, 0.0, 2.872], [1.573, 2.724, 2.872], [0.0, 5.448, 2.872], [4.718, 2.724, 2.872], [3.145, 5.448, 2.872], [1.573, 8.172, 2.872], [4.718, 8.172, 2.872], [-0.001, -0.025, 4.773], [3.144, -0.025, 4.773], [1.572, 2.732, 4.747], [-0.001, 5.471, 4.765], [4.717, 2.732, 4.747], [3.144, 5.471, 4.765], [1.572, 8.169, 4.799], [4.718, 8.17, 4.799], [4.717, 9.98, 5.473], [1.572, 9.98, 5.472], [-0.001, 1.803, 5.364], [4.718, 4.556, 5.39], [3.144, 1.803, 5.364], [1.572, 4.556, 5.39], [-0.0, 7.274, 5.479], [3.145, 7.275, 5.479], [6.29, 1.811, 7.298], [3.145, 1.811, 7.298], [1.573, 4.55, 7.339], [4.718, 4.55, 7.339], [4.719, 8.165, 8.089], [1.574, 8.166, 8.089], [1.572, 9.987, 7.471], [4.717, 9.986, 7.472], [3.146, 7.258, 7.487], [6.292, 7.258, 7.488], [1.572, 2.717, 7.809], [4.717, 2.717, 7.809], [-0.0, 5.405, 7.95], [3.145, 5.405, 7.95], [3.144, 0.051, 7.992], [6.29, 0.051, 7.992], [1.569, 2.669, 9.641], [4.715, 2.67, 9.641], [6.289, 5.185, 9.839], [3.144, 5.185, 9.839], [3.142, 0.25, 9.878], [-0.004, 0.25, 9.878], [4.72, 8.132, 10.043], [1.575, 8.132, 10.043], [4.718, 4.161, 10.857], [1.572, 4.161, 10.856], [1.572, 1.246, 10.964], [4.717, 1.246, 10.963], [6.287, 9.494, 11.046], [3.141, 9.494, 11.046], [3.146, 6.775, 11.134], [0.001, 6.775, 11.134], [6.287, 2.723, 12.151], [3.141, 2.723, 12.151], [1.57, 8.15, 12.314], [4.715, 8.15, 12.313], [3.144, 4.474, 12.731], [6.289, 4.474, 12.731], [4.717, 9.917, 12.732], [1.572, 9.918, 12.732], [1.572, 6.059, 13.515], [4.717, 6.059, 13.515], [3.143, 0.604, 13.518], [-0.002, 0.604, 13.518], [1.57, 3.038, 13.769], [4.716, 3.038, 13.769], [-0.002, 8.496, 13.872], [3.144, 8.496, 13.872], [4.716, 10.092, 14.641], [1.57, 10.092, 14.641], [6.289, 4.614, 14.61], [3.143, 4.614, 14.61], [4.717, 0.96, 15.282], [1.571, 0.96, 15.281], [-0.001, 6.396, 15.29], [3.144, 6.396, 15.29], [4.717, 7.945, 16.168], [1.572, 7.945, 16.168], [6.289, 2.512, 16.133], [3.144, 2.512, 16.133], [4.717, 4.938, 16.346], [1.572, 4.938, 16.346], [-0.001, 10.406, 16.356], [3.144, 10.406, 16.356], [4.717, 1.063, 17.198], [1.571, 1.063, 17.198], [6.29, 6.483, 17.202], [3.144, 6.483, 17.202], [4.717, 2.85, 17.87], [1.572, 2.85, 17.87], [-0.001, 8.291, 17.878], [3.145, 8.291, 17.878], [4.717, 9.856, 18.704], [1.572, 9.856, 18.704], [6.29, 4.397, 18.723], [3.144, 4.397, 18.723], [4.717, 6.83, 18.927], [1.572, 6.83, 18.927], [-0.001, 1.398, 18.928], [3.145, 1.398, 18.928], [4.717, 2.945, 19.796], [1.572, 2.945, 19.796], [6.29, 8.393, 19.754], [3.145, 8.393, 19.754], [4.718, 4.72, 20.465], [1.572, 4.72, 20.465], [0.0, 10.196, 20.426], [3.145, 10.196, 20.426]]}, "structure_relaxed_in_r2scan": {"lattice_angstrom": [[6.291, 0.0, 0.0], [0.0, 10.896, 0.0], [-1.578, -0.303, 36.552]], "species": ["Ta", "Ta", "Ta", "Ta", "Ta", "Ta", "Ta", "Ta", "B", "B", "B", "B", "B", "B", "B", "B", "Ta", "Ta", "Ta", "Ta", "Ta", "Ta", "Ta", "Ta", "N", "N", "N", "N", "N", "N", "N", "N", "Ga", "Ga", "Ga", "Ga", "Ga", "Ga", "Ga", "Ga", "N", "N", "N", "N", "N", "N", "N", "N", "Al", "Al", "Al", "Al", "Al", "Al", "Al", "Al", "N", "N", "N", "N", "N", "N", "N", "N", "Ga", "Ga", "Ga", "Ga", "Ga", "Ga", "Ga", "Ga", "N", "N", "N", "N", "N", "N", "N", "N", "Al", "Al", "Al", "Al", "Al", "Al", "Al", "Al", "N", "N", "N", "N", "N", "N", "N", "N", "Ga", "Ga", "Ga", "Ga", "Ga", "Ga", "Ga", "Ga", "N", "N", "N", "N", "N", "N", "N", "N", "Al", "Al", "Al", "Al", "Al", "Al", "Al", "Al", "N", "N", "N", "N", "N", "N", "N", "N", "Ga", "Ga", "Ga", "Ga", "Ga", "Ga", "Ga", "Ga", "N", "N", "N", "N", "Al", "Al", "N", "N", "N", "N", "Al", "Al", "Al", "Al", "Al", "Al", "N", "N", "N", "N", "N", "N", "N", "N", "Ta", "Ta", "Ta", "Ta", "Ta", "Ta", "Ta", "Ta", "B", "B", "B", "B", "B", "B", "B", "B", "Ta", "Ta", "Ta", "Ta", "Ta", "Ta", "Ta", "Ta", "B", "B", "B", "B", "B", "B", "B", "B", "Ta", "Ta", "Ta", "Ta", "Ta", "Ta", "Ta", "Ta", "B", "B", "B", "B", "B", "B", "B", "B", "Ta", "Ta", "Ta", "Ta", "Ta", "Ta", "Ta", "Ta", "B", "B", "B", "B", "B", "B", "B", "B"], "cartesian_positions_angstrom": [[6.294, 1.124, -15.267], [3.148, 1.124, -15.267], [4.721, 6.544, -15.234], [1.576, 6.544, -15.234], [6.294, 9.001, -15.041], [3.148, 9.001, -15.041], [4.721, 3.551, -14.984], [1.575, 3.551, -14.984], [1.576, 10.557, -14.226], [4.721, 10.557, -14.226], [3.148, 5.106, -14.134], [6.294, 5.106, -14.134], [1.576, 1.44, -13.566], [4.722, 1.44, -13.566], [3.148, 6.907, -13.555], [6.294, 6.907, -13.555], [4.72, 8.466, -12.655], [1.575, 8.466, -12.655], [6.296, 2.931, -12.594], [3.151, 2.931, -12.594], [6.293, -0.036, -12.49], [3.148, -0.036, -12.49], [4.721, 5.532, -12.436], [1.576, 5.532, -12.436], [4.717, 2.77, -10.628], [6.291, 5.432, -10.602], [3.145, 5.432, -10.602], [1.572, 2.77, -10.628], [4.719, 8.106, -10.548], [1.573, 8.106, -10.548], [6.291, 10.911, -10.406], [3.146, 10.911, -10.406], [6.291, 7.242, -9.871], [3.146, 7.242, -9.871], [6.29, 1.829, -9.864], [3.144, 1.829, -9.864], [4.719, 9.948, -9.885], [1.573, 9.948, -9.885], [4.718, 4.503, -9.807], [1.572, 4.503, -9.807], [3.146, 7.258, -7.902], [6.291, 7.258, -7.902], [6.29, 1.84, -7.906], [3.145, 1.84, -7.906], [4.718, 4.549, -7.883], [1.573, 4.549, -7.883], [4.718, 9.976, -7.9], [1.573, 9.976, -7.9], [3.146, 10.89, -7.341], [6.291, 10.89, -7.341], [4.718, 8.174, -7.318], [1.573, 8.174, -7.318], [6.291, 5.464, -7.299], [3.145, 5.464, -7.299], [4.718, 2.726, -7.302], [1.572, 2.726, -7.302], [0.0, 0.007, -5.441], [3.146, 0.007, -5.441], [1.573, 2.728, -5.422], [-0.0, 5.45, -5.42], [4.718, 2.728, -5.422], [3.145, 5.45, -5.42], [1.573, 8.172, -5.427], [4.718, 8.172, -5.427], [4.718, 9.994, -4.763], [1.573, 9.994, -4.763], [-0.0, 1.814, -4.753], [4.718, 4.543, -4.748], [3.145, 1.814, -4.753], [1.573, 4.543, -4.748], [0.0, 7.271, -4.751], [3.146, 7.271, -4.751], [4.718, 9.988, -2.798], [1.573, 9.988, -2.798], [0.0, 1.816, -2.798], [4.718, 4.54, -2.798], [3.145, 1.816, -2.798], [1.573, 4.54, -2.798], [0.0, 7.264, -2.798], [3.145, 7.264, -2.798], [0.0, 0.0, -2.226], [3.145, 0.0, -2.226], [1.573, 2.724, -2.226], [0.0, 5.448, -2.226], [4.718, 2.724, -2.226], [3.145, 5.448, -2.226], [1.573, 8.172, -2.226], [4.718, 8.172, -2.226], [0.0, 0.0, -0.334], [3.145, 0.0, -0.334], [1.573, 2.724, -0.334], [0.0, 5.448, -0.334], [4.718, 2.724, -0.334], [3.145, 5.448, -0.334], [1.573, 8.172, -0.334], [4.718, 8.172, -0.334], [4.718, 9.988, 0.334], [1.573, 9.988, 0.334], [0.0, 1.816, 0.334], [4.718, 4.54, 0.334], [3.145, 1.816, 0.334], [1.573, 4.54, 0.334], [0.0, 7.264, 0.334], [3.145, 7.264, 0.334], [4.718, 9.988, 2.3], [1.573, 9.988, 2.3], [0.0, 1.816, 2.3], [4.718, 4.54, 2.3], [3.145, 1.816, 2.3], [1.573, 4.54, 2.3], [0.0, 7.264, 2.3], [3.145, 7.264, 2.3], [0.0, 0.0, 2.872], [3.145, 0.0, 2.872], [1.573, 2.724, 2.872], [0.0, 5.448, 2.872], [4.718, 2.724, 2.872], [3.145, 5.448, 2.872], [1.573, 8.172, 2.872], [4.718, 8.172, 2.872], [0.0, -0.023, 4.76], [3.145, -0.023, 4.76], [1.573, 2.736, 4.734], [0.0, 5.472, 4.756], [4.718, 2.736, 4.734], [3.145, 5.472, 4.756], [1.573, 8.171, 4.791], [4.718, 8.171, 4.791], [4.718, 9.984, 5.476], [1.573, 9.984, 5.476], [-0.0, 1.807, 5.369], [4.718, 4.558, 5.403], [3.145, 1.807, 5.369], [1.573, 4.558, 5.403], [0.0, 7.272, 5.485], [3.146, 7.272, 5.485], [6.291, 1.815, 7.282], [3.145, 1.815, 7.282], [1.573, 4.553, 7.338], [4.718, 4.553, 7.338], [4.718, 8.174, 8.078], [1.573, 8.175, 8.078], [1.572, 9.993, 7.46], [4.718, 9.992, 7.46], [3.145, 7.258, 7.482], [6.291, 7.258, 7.482], [1.572, 2.715, 7.835], [4.718, 2.715, 7.835], [-0.0, 5.401, 7.982], [3.145, 5.401, 7.982], [3.146, 0.067, 7.996], [6.29, 0.067, 7.996], [1.572, 2.694, 9.638], [4.717, 2.695, 9.638], [6.29, 5.218, 9.866], [3.144, 5.218, 9.866], [3.145, 0.288, 9.869], [-0.001, 0.288, 9.869], [4.719, 8.166, 10.037], [1.574, 8.166, 10.037], [4.717, 4.137, 10.863], [1.572, 4.137, 10.862], [1.572, 1.218, 11.05], [4.717, 1.219, 11.049], [6.289, 9.541, 11.014], [3.143, 9.541, 11.014], [3.144, 6.782, 11.15], [-0.002, 6.782, 11.15], [6.289, 2.711, 12.164], [3.144, 2.711, 12.164], [1.57, 8.159, 12.333], [4.716, 8.159, 12.333], [3.144, 4.445, 12.755], [6.289, 4.445, 12.755], [4.716, 9.928, 12.723], [1.571, 9.928, 12.723], [1.571, 6.045, 13.524], [4.716, 6.045, 13.524], [3.144, 0.595, 13.525], [-0.002, 0.595, 13.525], [1.571, 3.044, 13.798], [4.716, 3.044, 13.798], [-0.002, 8.487, 13.862], [3.143, 8.487, 13.862], [4.716, 10.092, 14.663], [1.571, 10.092, 14.663], [6.289, 4.605, 14.645], [3.144, 4.605, 14.645], [4.716, 0.945, 15.282], [1.571, 0.945, 15.282], [-0.002, 6.379, 15.293], [3.144, 6.379, 15.293], [4.716, 7.924, 16.178], [1.571, 7.924, 16.178], [6.289, 2.482, 16.152], [3.144, 2.482, 16.152], [4.716, 4.934, 16.366], [1.571, 4.934, 16.366], [-0.002, 10.386, 16.37], [3.144, 10.386, 16.37], [4.716, 1.042, 17.222], [1.571, 1.042, 17.222], [6.289, 6.465, 17.229], [3.144, 6.465, 17.229], [4.716, 2.828, 17.882], [1.571, 2.828, 17.882], [-0.002, 8.268, 17.889], [3.143, 8.268, 17.889], [4.716, 9.826, 18.722], [1.571, 9.826, 18.722], [6.289, 4.366, 18.749], [3.144, 4.366, 18.749], [4.716, 6.808, 18.95], [1.571, 6.808, 18.95], [-0.002, 1.378, 18.942], [3.144, 1.378, 18.942], [4.716, 2.917, 19.816], [1.571, 2.917, 19.816], [6.289, 8.369, 19.78], [3.143, 8.369, 19.78], [4.716, 4.689, 20.477], [1.571, 4.689, 20.477], [-0.002, 10.152, 20.439], [3.143, 10.152, 20.439]]}}, {"contact_face": "(021)", "contact_strains_percent": [1.5, -4.0], "area_angstrom2": 68.5, "formula": "Al32B40Ga31N70Ta48", "electron_barrier_eV": 1.84, "hole_barrier_eV": 2.34, "interface_energy_J_per_m2": 1.61, "rough_electron_barrier_at_the_opposite_face_eV": 1.8, "k_mesh": [4, 4, 1], "largest_force_eV_per_angstrom": 0.055, "relaxation_settled": true, "thickest_mixed_layer_angstrom": 0.0, "contact_atoms": 88, "contact_atoms_over_3.6_angstrom_from_the_semiconductors": 56, "structure_from_the_learned_potential": {"lattice_angstrom": [[6.291, 0.0, 0.0], [0.0, 10.896, 0.0], [0.002, -5.384, 36.007]], "species": ["Ta", "Ta", "Ta", "Ta", "Ta", "Ta", "Ta", "Ta", "B", "B", "B", "B", "B", "B", "B", "B", "Ta", "Ta", "Ta", "Ta", "Ta", "Ta", "Ta", "Ta", "N", "N", "N", "N", "N", "N", "N", "N", "Ga", "Ga", "Ga", "Ga", "Ga", "Ga", "Ga", "N", "N", "N", "N", "N", "N", "N", "N", "Al", "Al", "Al", "Al", "Al", "Al", "Al", "Al", "N", "N", "N", "N", "N", "N", "N", "N", "Ga", "Ga", "Ga", "Ga", "Ga", "Ga", "Ga", "Ga", "N", "N", "N", "N", "N", "N", "N", "N", "Al", "Al", "Al", "Al", "Al", "Al", "Al", "Al", "N", "N", "N", "N", "N", "N", "N", "N", "Ga", "Ga", "Ga", "Ga", "Ga", "Ga", "Ga", "Ga", "N", "N", "N", "N", "N", "N", "N", "N", "Al", "Al", "Al", "Al", "Al", "Al", "Al", "Al", "N", "N", "N", "N", "N", "N", "N", "N", "Ga", "Ga", "Ga", "Ga", "Ga", "Ga", "Ga", "Ga", "Al", "Al", "N", "N", "N", "N", "N", "N", "Al", "Al", "Al", "Al", "Al", "Al", "N", "N", "N", "N", "N", "N", "N", "N", "Ta", "Ta", "Ta", "Ta", "Ta", "Ta", "Ta", "Ta", "B", "B", "B", "B", "B", "B", "B", "B", "Ta", "Ta", "Ta", "Ta", "Ta", "Ta", "Ta", "Ta", "B", "B", "B", "B", "B", "B", "B", "B", "Ta", "Ta", "Ta", "Ta", "Ta", "Ta", "Ta", "Ta", "B", "B", "B", "B", "B", "B", "B", "B", "Ta", "Ta", "Ta", "Ta", "Ta", "Ta", "Ta", "Ta", "B", "B", "B", "B", "B", "B", "B", "B"], "cartesian_positions_angstrom": [[1.57, 7.208, -14.98], [4.715, 7.21, -14.979], [6.288, 1.762, -14.914], [3.142, 1.762, -14.913], [6.289, 4.771, -14.703], [3.141, 4.771, -14.703], [1.57, 10.23, -14.687], [4.715, 10.226, -14.684], [0.006, 8.651, -13.916], [3.135, 8.65, -13.916], [4.715, 3.226, -13.836], [1.569, 3.225, -13.834], [0.007, 6.898, -13.342], [3.135, 6.898, -13.342], [4.716, 1.377, -13.23], [1.57, 1.372, -13.227], [4.716, 5.442, -12.329], [1.57, 5.46, -12.314], [6.271, 10.748, -12.248], [3.161, 10.75, -12.244], [4.717, 8.244, -12.201], [1.571, 8.322, -12.121], [6.281, 2.81, -12.087], [3.148, 2.812, -12.086], [3.118, 4.638, -11.057], [0.024, 4.638, -11.057], [3.239, 9.085, -10.901], [6.196, 9.086, -10.901], [1.572, 6.803, -10.612], [4.717, 6.746, -10.59], [4.718, 2.63, -10.423], [1.573, 2.546, -10.41], [4.72, 10.165, -9.909], [3.159, 1.454, -9.82], [6.28, 1.456, -9.819], [4.719, 4.44, -9.805], [1.574, 4.37, -9.798], [3.14, 7.411, -9.776], [6.293, 7.411, -9.777], [4.718, 9.974, -7.96], [1.573, 4.56, -7.911], [4.719, 4.57, -7.909], [3.15, 1.776, -7.902], [6.286, 1.776, -7.902], [3.144, 7.296, -7.877], [6.293, 7.296, -7.877], [1.572, 9.988, -7.824], [4.718, 2.69, -7.341], [1.573, 2.681, -7.338], [3.101, 10.846, -7.314], [0.045, 10.846, -7.314], [1.573, 8.251, -7.289], [3.144, 5.479, -7.304], [6.292, 5.479, -7.304], [4.719, 8.196, -7.292], [-0.017, -0.0, -5.419], [3.16, -0.0, -5.419], [1.572, 2.725, -5.454], [-0.002, 5.45, -5.437], [4.717, 2.733, -5.456], [3.144, 5.45, -5.437], [1.572, 8.158, -5.404], [4.717, 8.177, -5.424], [4.717, 9.998, -4.74], [1.572, 9.993, -4.771], [-0.005, 1.811, -4.764], [4.717, 4.536, -4.757], [3.149, 1.811, -4.764], [1.572, 4.533, -4.757], [0.002, 7.269, -4.746], [3.142, 7.27, -4.746], [4.718, 9.988, -2.798], [1.573, 9.988, -2.798], [0.0, 1.816, -2.798], [4.718, 4.54, -2.798], [3.145, 1.816, -2.798], [1.573, 4.54, -2.798], [0.0, 7.264, -2.798], [3.145, 7.264, -2.798], [0.0, 0.0, -2.226], [3.145, 0.0, -2.226], [1.573, 2.724, -2.226], [0.0, 5.448, -2.226], [4.718, 2.724, -2.226], [3.145, 5.448, -2.226], [1.573, 8.172, -2.226], [4.718, 8.172, -2.226], [0.0, 0.0, -0.334], [3.145, 0.0, -0.334], [1.573, 2.724, -0.334], [0.0, 5.448, -0.334], [4.718, 2.724, -0.334], [3.145, 5.448, -0.334], [1.573, 8.172, -0.334], [4.718, 8.172, -0.334], [4.718, 9.988, 0.334], [1.573, 9.988, 0.334], [0.0, 1.816, 0.334], [4.718, 4.54, 0.334], [3.145, 1.816, 0.334], [1.573, 4.54, 0.334], [0.0, 7.264, 0.334], [3.145, 7.264, 0.334], [4.718, 9.988, 2.3], [1.573, 9.988, 2.3], [0.0, 1.816, 2.3], [4.718, 4.54, 2.3], [3.145, 1.816, 2.3], [1.573, 4.54, 2.3], [0.0, 7.264, 2.3], [3.145, 7.264, 2.3], [0.0, 0.0, 2.872], [3.145, 0.0, 2.872], [1.573, 2.724, 2.872], [0.0, 5.448, 2.872], [4.718, 2.724, 2.872], [3.145, 5.448, 2.872], [1.573, 8.172, 2.872], [4.718, 8.172, 2.872], [-0.001, -0.012, 4.808], [3.144, -0.012, 4.808], [1.572, 2.716, 4.785], [-0.001, 5.449, 4.738], [4.717, 2.716, 4.785], [3.144, 5.449, 4.738], [1.571, 8.19, 4.78], [4.717, 8.19, 4.78], [4.717, 9.989, 5.468], [1.572, 9.989, 5.468], [-0.001, 1.81, 5.434], [4.717, 4.558, 5.396], [3.145, 1.81, 5.435], [1.572, 4.558, 5.396], [-0.001, 7.253, 5.386], [3.144, 7.253, 5.386], [6.288, 5.447, 8.002], [3.142, 5.447, 8.002], [1.57, 4.582, 7.341], [4.715, 4.583, 7.341], [-0.003, 7.234, 7.331], [3.143, 7.233, 7.331], [-0.0, 1.8, 7.427], [3.145, 1.799, 7.426], [1.572, 2.78, 7.902], [4.718, 2.78, 7.902], [4.715, 8.075, 7.916], [1.57, 8.075, 7.916], [3.145, 0.017, 8.066], [-0.0, 0.017, 8.066], [1.572, 9.975, 7.548], [4.718, 9.975, 7.548], [4.716, 3.028, 9.724], [1.571, 3.028, 9.724], [4.717, 7.75, 9.75], [1.572, 7.75, 9.75], [0.003, 0.052, 10.164], [3.148, 0.052, 10.164], [4.718, 9.452, 10.856], [1.572, 9.452, 10.856], [0.0, 3.996, 10.765], [3.145, 3.996, 10.765], [6.288, 6.855, 10.865], [3.143, 6.855, 10.865], [1.569, 1.463, 11.034], [4.714, 1.463, 11.034], [6.288, -0.035, 11.96], [3.143, -0.035, 11.96], [4.716, 5.397, 11.928], [1.571, 5.397, 11.928], [6.289, 9.039, 12.503], [3.144, 9.039, 12.503], [4.716, 3.635, 12.548], [1.571, 3.635, 12.548], [1.571, 7.488, 13.326], [4.716, 7.488, 13.326], [6.289, 2.053, 13.325], [3.143, 2.053, 13.325], [1.57, 10.504, 13.591], [4.715, 10.504, 13.591], [6.288, 5.077, 13.587], [3.142, 5.077, 13.587], [6.288, 8.937, 14.409], [3.143, 8.937, 14.409], [4.715, 3.506, 14.416], [1.57, 3.506, 14.416], [6.289, 7.16, 15.082], [3.143, 7.16, 15.082], [4.716, 1.716, 15.086], [1.571, 1.716, 15.086], [6.289, 0.161, 15.933], [3.144, 0.161, 15.933], [4.717, 5.612, 15.936], [1.571, 5.611, 15.936], [6.288, 3.175, 16.145], [3.143, 3.175, 16.145], [4.716, 8.618, 16.142], [1.57, 8.617, 16.142], [6.289, 7.065, 16.992], [3.143, 7.065, 16.992], [4.716, 1.617, 16.98], [1.571, 1.616, 16.981], [6.29, 5.278, 17.665], [3.144, 5.278, 17.665], [4.717, 10.712, 17.658], [1.572, 10.712, 17.658], [6.29, 9.16, 18.507], [3.144, 9.16, 18.507], [4.717, 3.722, 18.497], [1.572, 3.722, 18.498], [6.289, 1.276, 18.699], [3.143, 1.276, 18.699], [4.716, 6.732, 18.724], [1.571, 6.732, 18.724], [6.289, 5.178, 19.57], [3.144, 5.178, 19.57], [4.716, 10.617, 19.557], [1.571, 10.619, 19.557], [6.291, 3.405, 20.222], [3.144, 3.405, 20.222], [4.717, 8.829, 20.243], [1.572, 8.829, 20.243]]}, "structure_relaxed_in_r2scan": {"lattice_angstrom": [[6.291, 0.0, 0.0], [0.0, 10.896, 0.0], [-0.0, -5.376, 36.08]], "species": ["Ta", "Ta", "Ta", "Ta", "Ta", "Ta", "Ta", "Ta", "B", "B", "B", "B", "B", "B", "B", "B", "Ta", "Ta", "Ta", "Ta", "Ta", "Ta", "Ta", "Ta", "N", "N", "N", "N", "N", "N", "N", "N", "Ga", "Ga", "Ga", "Ga", "Ga", "Ga", "Ga", "N", "N", "N", "N", "N", "N", "N", "N", "Al", "Al", "Al", "Al", "Al", "Al", "Al", "Al", "N", "N", "N", "N", "N", "N", "N", "N", "Ga", "Ga", "Ga", "Ga", "Ga", "Ga", "Ga", "Ga", "N", "N", "N", "N", "N", "N", "N", "N", "Al", "Al", "Al", "Al", "Al", "Al", "Al", "Al", "N", "N", "N", "N", "N", "N", "N", "N", "Ga", "Ga", "Ga", "Ga", "Ga", "Ga", "Ga", "Ga", "N", "N", "N", "N", "N", "N", "N", "N", "Al", "Al", "Al", "Al", "Al", "Al", "Al", "Al", "N", "N", "N", "N", "N", "N", "N", "N", "Ga", "Ga", "Ga", "Ga", "Ga", "Ga", "Ga", "Ga", "Al", "Al", "N", "N", "N", "N", "N", "N", "Al", "Al", "Al", "Al", "Al", "Al", "N", "N", "N", "N", "N", "N", "N", "N", "Ta", "Ta", "Ta", "Ta", "Ta", "Ta", "Ta", "Ta", "B", "B", "B", "B", "B", "B", "B", "B", "Ta", "Ta", "Ta", "Ta", "Ta", "Ta", "Ta", "Ta", "B", "B", "B", "B", "B", "B", "B", "B", "Ta", "Ta", "Ta", "Ta", "Ta", "Ta", "Ta", "Ta", "B", "B", "B", "B", "B", "B", "B", "B", "Ta", "Ta", "Ta", "Ta", "Ta", "Ta", "Ta", "Ta", "B", "B", "B", "B", "B", "B", "B", "B"], "cartesian_positions_angstrom": [[1.573, 7.234, -14.985], [4.718, 7.24, -14.983], [6.294, 1.78, -14.919], [3.142, 1.78, -14.919], [6.293, 4.79, -14.697], [3.143, 4.79, -14.697], [1.573, 10.25, -14.677], [4.718, 10.252, -14.687], [0.006, 8.663, -13.918], [3.14, 8.663, -13.918], [4.718, 3.248, -13.846], [1.573, 3.243, -13.856], [0.011, 6.9, -13.348], [3.135, 6.9, -13.348], [4.718, 1.426, -13.237], [1.573, 1.42, -13.237], [4.718, 5.444, -12.308], [1.573, 5.46, -12.292], [6.22, 10.778, -12.268], [3.216, 10.779, -12.267], [4.718, 8.269, -12.2], [1.573, 8.346, -12.14], [6.306, 2.833, -12.122], [3.13, 2.833, -12.122], [3.132, 4.655, -11.034], [0.013, 4.655, -11.034], [3.217, 9.097, -10.905], [6.219, 9.097, -10.905], [1.573, 6.821, -10.618], [4.718, 6.781, -10.608], [4.718, 2.607, -10.431], [1.573, 2.555, -10.414], [4.718, 10.215, -9.923], [3.154, 1.454, -9.839], [6.282, 1.454, -9.839], [4.718, 4.411, -9.794], [1.573, 4.367, -9.786], [3.14, 7.425, -9.778], [6.296, 7.425, -9.778], [4.718, 9.976, -7.964], [1.573, 4.559, -7.893], [4.718, 4.564, -7.893], [3.148, 1.78, -7.897], [6.288, 1.78, -7.897], [3.145, 7.295, -7.865], [6.291, 7.295, -7.865], [1.573, 9.983, -7.796], [4.718, 2.685, -7.345], [1.573, 2.679, -7.342], [3.105, 10.851, -7.325], [0.041, 10.851, -7.325], [1.573, 8.243, -7.286], [3.145, 5.48, -7.301], [6.291, 5.48, -7.301], [4.718, 8.201, -7.297], [-0.016, 0.001, -5.413], [3.161, 0.001, -5.413], [1.573, 2.724, -5.444], [-0.001, 5.45, -5.424], [4.718, 2.731, -5.446], [3.146, 5.45, -5.424], [1.573, 8.158, -5.391], [4.718, 8.18, -5.416], [4.718, 9.998, -4.746], [1.573, 9.994, -4.779], [-0.004, 1.812, -4.768], [4.718, 4.535, -4.761], [3.149, 1.812, -4.768], [1.573, 4.534, -4.761], [0.0, 7.27, -4.75], [3.145, 7.27, -4.75], [4.718, 9.988, -2.798], [1.573, 9.988, -2.798], [0.0, 1.816, -2.798], [4.718, 4.54, -2.798], [3.145, 1.816, -2.798], [1.573, 4.54, -2.798], [0.0, 7.264, -2.798], [3.145, 7.264, -2.798], [0.0, 0.0, -2.226], [3.145, 0.0, -2.226], [1.573, 2.724, -2.226], [0.0, 5.448, -2.226], [4.718, 2.724, -2.226], [3.145, 5.448, -2.226], [1.573, 8.172, -2.226], [4.718, 8.172, -2.226], [0.0, 0.0, -0.334], [3.145, 0.0, -0.334], [1.573, 2.724, -0.334], [0.0, 5.448, -0.334], [4.718, 2.724, -0.334], [3.145, 5.448, -0.334], [1.573, 8.172, -0.334], [4.718, 8.172, -0.334], [4.718, 9.988, 0.334], [1.573, 9.988, 0.334], [0.0, 1.816, 0.334], [4.718, 4.54, 0.334], [3.145, 1.816, 0.334], [1.573, 4.54, 0.334], [0.0, 7.264, 0.334], [3.145, 7.264, 0.334], [4.718, 9.988, 2.3], [1.573, 9.988, 2.3], [0.0, 1.816, 2.3], [4.718, 4.54, 2.3], [3.145, 1.816, 2.3], [1.573, 4.54, 2.3], [0.0, 7.264, 2.3], [3.145, 7.264, 2.3], [0.0, 0.0, 2.872], [3.145, 0.0, 2.872], [1.573, 2.724, 2.872], [0.0, 5.448, 2.872], [4.718, 2.724, 2.872], [3.145, 5.448, 2.872], [1.573, 8.172, 2.872], [4.718, 8.172, 2.872], [-0.0, -0.004, 4.788], [3.145, -0.004, 4.788], [1.573, 2.724, 4.774], [0.0, 5.444, 4.739], [4.718, 2.724, 4.774], [3.145, 5.444, 4.739], [1.573, 8.183, 4.763], [4.718, 8.183, 4.763], [4.718, 9.986, 5.461], [1.573, 9.987, 5.461], [0.0, 1.817, 5.443], [4.718, 4.559, 5.423], [3.145, 1.817, 5.443], [1.573, 4.559, 5.423], [-0.0, 7.25, 5.396], [3.146, 7.25, 5.396], [6.291, 5.447, 8.037], [3.145, 5.447, 8.037], [1.573, 4.576, 7.36], [4.718, 4.577, 7.36], [-0.0, 7.24, 7.328], [3.146, 7.24, 7.328], [0.0, 1.811, 7.418], [3.145, 1.811, 7.418], [1.573, 2.776, 7.928], [4.718, 2.776, 7.926], [4.718, 8.091, 7.902], [1.573, 8.091, 7.901], [3.146, 0.006, 8.034], [-0.0, 0.006, 8.034], [1.573, 9.967, 7.47], [4.718, 9.966, 7.471], [4.718, 3.004, 9.767], [1.573, 3.005, 9.77], [4.718, 7.76, 9.752], [1.573, 7.761, 9.747], [-0.003, 0.011, 9.99], [3.148, 0.011, 9.99], [4.718, 9.466, 10.886], [1.573, 9.464, 10.894], [-0.002, 3.968, 10.814], [3.147, 3.968, 10.814], [6.293, 6.874, 10.873], [3.144, 6.874, 10.873], [1.573, 1.388, 11.048], [4.718, 1.391, 11.05], [6.291, -0.041, 12.166], [3.145, -0.041, 12.166], [4.718, 5.401, 11.972], [1.573, 5.402, 11.973], [6.29, 9.084, 12.586], [3.146, 9.084, 12.586], [4.718, 3.65, 12.598], [1.573, 3.652, 12.599], [1.573, 7.503, 13.368], [4.718, 7.502, 13.372], [6.29, 2.062, 13.39], [3.146, 2.062, 13.39], [1.573, 10.518, 13.715], [4.718, 10.519, 13.716], [6.29, 5.082, 13.639], [3.146, 5.082, 13.639], [6.291, 8.919, 14.503], [3.145, 8.919, 14.503], [4.718, 3.518, 14.484], [1.573, 3.52, 14.488], [6.292, 7.177, 15.132], [3.144, 7.177, 15.132], [4.718, 1.731, 15.143], [1.573, 1.73, 15.144], [6.291, 0.185, 16.022], [3.145, 0.185, 16.022], [4.718, 5.632, 15.99], [1.573, 5.632, 15.989], [6.291, 3.186, 16.207], [3.145, 3.186, 16.207], [4.718, 8.625, 16.218], [1.573, 8.627, 16.22], [6.291, 7.074, 17.067], [3.145, 7.074, 17.067], [4.718, 1.649, 17.068], [1.573, 1.65, 17.068], [6.291, 5.3, 17.719], [3.145, 5.3, 17.719], [4.718, 10.731, 17.735], [1.573, 10.73, 17.733], [6.29, 9.18, 18.578], [3.146, 9.18, 18.578], [4.718, 3.748, 18.563], [1.573, 3.752, 18.566], [6.292, 1.296, 18.784], [3.144, 1.296, 18.784], [4.718, 6.746, 18.789], [1.573, 6.745, 18.79], [6.29, 5.198, 19.646], [3.146, 5.198, 19.646], [4.718, 10.641, 19.644], [1.573, 10.644, 19.642], [6.292, 3.434, 20.282], [3.144, 3.434, 20.282], [4.718, 8.854, 20.307], [1.573, 8.858, 20.304]]}}], "notes_on_the_results": {"notes": ["in cells 1 and 2 the two interfaces together hold much more N than the semiconductor's formula gives, as the search could add and remove atoms; a real contact with less N to draw on could have another barrier", "the search could add or remove atoms at the chemical potentials given, as if from a reservoir, and the interface energy includes what that gained; had the two crystals been their only source, with pure elements left over or the alloy's proportions shifted, the same cells would give 2.97 J/m², or less if those elements reacted in turn"]}, "run_times": ["structure search with the learned potential PET-MAD, 5 runs (188 to 224 atoms): 981 to 1,418 s each on 16 vCPUs (AMD EPYC).", "r²SCAN relaxation in our DFT code, 2 runs (221 to 224 atoms): 329 to 533 s each on 16 vCPUs (AMD EPYC).", "r²SCAN single point in our DFT code (224 atoms): 1,394 s on 16 vCPUs (AMD EPYC).", "r²SCAN single point in our DFT code (221 atoms): 218 s on 16 vCPUs (AMD EPYC)."]}